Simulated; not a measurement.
{"series": "Sn on Al in AlSb", "what_changes": "the dopant's concentration, and with it the shape of its ordered array", "about": "These values are gathered from the members' own records, and the series may have further members that aren't given here. A pair of members is compared in the methods that have both. The methods disagree on it if two put it in opposite orders, each by more than any stated margin, and it's otherwise too close to tell if one is within that margin. Signs are counted likewise. A percentage is null where the mean size is within the margin. Agreement between methods doesn't show that they're right.", "quantities": [{"quantity": "free electrons for each dopant, with holes negative", "methods_and_checks": ["Plane-wave PAW calculations in VASP 6.6.1 (our patched build) of ordered supercells with the undoped lattice, on r²SCAN's structures (with rVV10 in a layered host), with no spin–orbit coupling. Our own script unfolds their bands onto the host's."], "members": [{"member": "1.56% of the Al sites (2.7×10²⁰ cm⁻³)", "note": "In TASK and LAK it has a moment. In r²SCAN a band edge isn't well defined. In TASK other states lie between the host's edges, so the cell's own gap is narrower.", "r²SCAN": 0.0, "TASK": 0.0, "LAK": 0.0}, {"member": "3.12% of the Al sites (5.4×10²⁰ cm⁻³)", "note": "In HSE06, TASK and LAK it has a moment. In r²SCAN and LAK its carriers are neither clearly free nor clearly bound. In HSE06, r²SCAN and LAK a band edge isn't well defined. In TASK other states lie between the host's edges, so the cell's own gap is narrower.", "HSE06": 0.0, "TASK": 0.0}, {"member": "6.25% of the Al sites (1.1×10²¹ cm⁻³)", "note": "In HSE06, TASK and LAK it has a moment. In HSE06, r²SCAN and LAK its carriers are neither clearly free nor clearly bound. In HSE06, r²SCAN, TASK and LAK a band edge isn't well defined.", "TASK": 0.0}]}, {"quantity": "the gap between the cell's own filled and empty bands, at the undoped lattice, in eV", "methods_and_checks": ["Plane-wave PAW calculations in VASP 6.6.1 (our patched build) of ordered supercells with the undoped lattice, on r²SCAN's structures (with rVV10 in a layered host), with no spin–orbit coupling. Our own script unfolds their bands onto the host's. It's over the k-points that were run, and counts the dopant's own bands. It's negative where they overlap, and isn't given where the carriers are clearly free or a band is partly filled."], "members": [{"member": "1.56% of the Al sites (2.7×10²⁰ cm⁻³)", "note": "In TASK and LAK it has a moment. In r²SCAN a band edge isn't well defined. In TASK other states lie between the host's edges, so the cell's own gap is narrower.", "TASK": -0.056}, {"member": "3.12% of the Al sites (5.4×10²⁰ cm⁻³)", "note": "In HSE06, TASK and LAK it has a moment. In r²SCAN and LAK its carriers are neither clearly free nor clearly bound. In HSE06, r²SCAN and LAK a band edge isn't well defined. In TASK other states lie between the host's edges, so the cell's own gap is narrower.", "HSE06": -0.081, "TASK": -0.146}, {"member": "6.25% of the Al sites (1.1×10²¹ cm⁻³)", "note": "In HSE06, TASK and LAK it has a moment. In HSE06, r²SCAN and LAK its carriers are neither clearly free nor clearly bound. In HSE06, r²SCAN, TASK and LAK a band edge isn't well defined.", "HSE06": -0.251}]}, {"quantity": "the change in the gap between the host's band edges, at the undoped lattice, in eV", "methods_and_checks": ["Plane-wave PAW calculations in VASP 6.6.1 (our patched build) of ordered supercells with the undoped lattice, on r²SCAN's structures (with rVV10 in a layered host), with no spin–orbit coupling. Our own script unfolds their bands onto the host's. None of these functionals has the carriers' dynamical screening, which narrows a real doped crystal's gap, and only the hybrid has part of their exchange. The gap's narrowing by carriers missed our check: for Si in β-Ga₂O₃ and Zn in GaAs, HSE06 gave only about 12% of that inferred from measurements, and the meta-GGAs about 5%. For 11 isovalent dopants in tetrahedral hosts and In₂O₃, HSE06's change of gap, with the lattice free, always had the measured sign, and a median error of 0.02 eV, or 18% (15 to 34% in the meta-GGAs). It missed our check on the differences between one host's dopants. The array's shape matters. For 147 dopants in two shapes of cell, scaled to one concentration, r²SCAN's change of gap differed by a median of 0.012 eV (28% of it), and for one in ten by over 0.04 eV, or more than its own size. The edges are the host's own, at Γ and at 0.88 of the way from Γ to X, and each is the mean of any states that the dopant splits, at one k-point of the cell. Its own states, a split-off one or another valley may lie further into the gap."], "members": [{"member": "1.56% of the Al sites (2.7×10²⁰ cm⁻³)", "note": "In TASK and LAK it has a moment. In r²SCAN a band edge isn't well defined. In TASK other states lie between the host's edges, so the cell's own gap is narrower.", "TASK": 0.011, "LAK": -0.021}, {"member": "3.12% of the Al sites (5.4×10²⁰ cm⁻³)", "note": "In HSE06, TASK and LAK it has a moment. In r²SCAN and LAK its carriers are neither clearly free nor clearly bound. In HSE06, r²SCAN and LAK a band edge isn't well defined. In TASK other states lie between the host's edges, so the cell's own gap is narrower.", "TASK": 0.014}, {"member": "6.25% of the Al sites (1.1×10²¹ cm⁻³)", "note": "In HSE06, TASK and LAK it has a moment. In HSE06, r²SCAN and LAK its carriers are neither clearly free nor clearly bound. In HSE06, r²SCAN, TASK and LAK a band edge isn't well defined."}]}, {"quantity": "the change in the gap once the lattice is free, in eV", "methods_and_checks": ["Plane-wave PAW calculations in VASP 6.6.1 (our patched build) of ordered supercells with the undoped lattice, on r²SCAN's structures (with rVV10 in a layered host), with no spin–orbit coupling. Our own script unfolds their bands onto the host's. None of these functionals has the carriers' dynamical screening, which narrows a real doped crystal's gap, and only the hybrid has part of their exchange. The gap's narrowing by carriers missed our check: for Si in β-Ga₂O₃ and Zn in GaAs, HSE06 gave only about 12% of that inferred from measurements, and the meta-GGAs about 5%. For 11 isovalent dopants in tetrahedral hosts and In₂O₃, HSE06's change of gap, with the lattice free, always had the measured sign, and a median error of 0.02 eV, or 18% (15 to 34% in the meta-GGAs). It missed our check on the differences between one host's dopants. The array's shape matters. For 147 dopants in two shapes of cell, scaled to one concentration, r²SCAN's change of gap differed by a median of 0.012 eV (28% of it), and for one in ten by over 0.04 eV, or more than its own size. The edges are the host's own, at Γ and at 0.88 of the way from Γ to X, and each is the mean of any states that the dopant splits, at one k-point of the cell. Its own states, a split-off one or another valley may lie further into the gap. To that is added the undoped host's change of gap, in r²SCAN, under the strain that would free the doped cell."], "members": [{"member": "1.56% of the Al sites (2.7×10²⁰ cm⁻³)", "note": "In TASK and LAK it has a moment. In r²SCAN a band edge isn't well defined. In TASK other states lie between the host's edges, so the cell's own gap is narrower.", "TASK": 0.016, "LAK": -0.016}, {"member": "3.12% of the Al sites (5.4×10²⁰ cm⁻³)", "note": "In HSE06, TASK and LAK it has a moment. In r²SCAN and LAK its carriers are neither clearly free nor clearly bound. In HSE06, r²SCAN and LAK a band edge isn't well defined. In TASK other states lie between the host's edges, so the cell's own gap is narrower.", "TASK": 0.024}, {"member": "6.25% of the Al sites (1.1×10²¹ cm⁻³)", "note": "In HSE06, TASK and LAK it has a moment. In HSE06, r²SCAN and LAK its carriers are neither clearly free nor clearly bound. In HSE06, r²SCAN, TASK and LAK a band edge isn't well defined."}]}, {"quantity": "the lattice's mean linear strain over the dopants' density, in Å³", "methods_and_checks": ["r²SCAN in VASP 6.6.1 (our patched build): the stress of an ordered supercell, relaxed at the undoped lattice, over the host's stiffness. Against measured lattices, for 17 dopants in Si, Ge, diamond, GaAs, GaSb and two oxides, the median error in the strain over the dopants' density was 0.25 Å³, or 9%, with every sign right, which passed our check. In those oxides, Nb's in SrTiO₃ was 1% too large, and Sn's in In₂O₃ 37% too small. It has no layered host."], "members": [{"member": "1.56% of the Al sites (2.7×10²⁰ cm⁻³)", "note": "In TASK and LAK it has a moment. In r²SCAN a band edge isn't well defined. In TASK other states lie between the host's edges, so the cell's own gap is narrower.", "r²SCAN": 4.53}, {"member": "3.12% of the Al sites (5.4×10²⁰ cm⁻³)", "note": "In HSE06, TASK and LAK it has a moment. In r²SCAN and LAK its carriers are neither clearly free nor clearly bound. In HSE06, r²SCAN and LAK a band edge isn't well defined. In TASK other states lie between the host's edges, so the cell's own gap is narrower.", "r²SCAN": 4.64}, {"member": "6.25% of the Al sites (1.1×10²¹ cm⁻³)", "note": "In HSE06, TASK and LAK it has a moment. In HSE06, r²SCAN and LAK its carriers are neither clearly free nor clearly bound. In HSE06, r²SCAN, TASK and LAK a band edge isn't well defined.", "r²SCAN": 4.62}]}]}